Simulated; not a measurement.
{"formula": "Sc4AuZn3", "space_group": "P4/mmm", "property": "orbital make-up of the electronic states", "method": {"name": "r²SCAN, with Löwdin's projections of the states", "program": "our DFT code", "known_error": "In our tests on 61 crystals, our DFT code and VASP agreed within 0.05 eV on a centre and 1 point on a share nine times in ten, but another choice of orbitals often changes a share by 10 to 60% of itself, and typically moves a centre by 0.1 eV, or by 0.3 for an early metal's d and 0.7 for a metal's p."}, "notes": ["Our DFT code projects the states on free atoms' orbitals, made orthogonal by Löwdin's method, and our own script averages over energy, so counts and shares are approximate.", "A shell's centre is the mean energy of the middle 80% of its filled states, over all its element's atoms, and its marks are the means around their 10% and 90% points. Its count includes its share of the bonds, so a formally empty shell has one too.", "In our tests against measurement (in arXiv:1505.05245 and arXiv:2007.11150), r²SCAN put the d states of Zn and Cd 1.6 to 3.2 eV too high.", "Energies are from the Fermi level, and states are counted down to −12 eV, or −17 for Sc 3d and Zn 3d. A shell may have gaps between its marks, so its centre is a mean and needn't be a level. Weight in a distant band can pull a mark far out, and the centre too.", "Densities of states are of both spins, and are converged to about 5%, except beside narrow peaks and in dips. Those at the Fermi level are averaged over about 0.1 eV, so beside a steep edge they take in its tail.", "The rest of the states lies in shells that aren't named, such as most elements' outer s, or in no orbital, as between the atoms. Most metals' empty p shells aren't projected on, so their neighbours' counts and shares take in part of that weight.", "The d shell of Sc is wide enough to take in part of the neighbours' states, so its weight in the filled states and at the Fermi level can be too high.", "These states are calculated without spin–orbit coupling, which would split Au 5d."], "structure": {"cell": {"a": 4.728, "c": 6.671}, "sites": [["Sc", "4i", 0, 0.5, 0.2526], ["Au", "1a", 0, 0, 0], ["Zn", "1b", 0, 0, 0.5], ["Zn", "1c", 0.5, 0.5, 0], ["Zn", "1d", 0.5, 0.5, 0.5]], "relaxed_in": "r²SCAN", "starting_structure": "a guess, made by putting other elements into another crystal's structure, and relaxing or resizing it with learned potentials"}, "values": {"filled_shells": {"Sc 3d": {"electrons_per_atom": 2.1, "centre_eV": -1.83, "lower_mark_eV": -5.3, "upper_mark_eV": -0.3}, "Au 5d": {"electrons_per_atom": 9.5, "centre_eV": -5.33, "lower_mark_eV": -5.7, "upper_mark_eV": -4.6}, "Zn 3d": {"electrons_per_atom": 9.9, "centre_eV": -7.35, "lower_mark_eV": -7.5, "upper_mark_eV": -7.2}}, "states_at_the_fermi_level_per_eV_per_atom": 0.55, "mean_states_per_eV_per_atom_in_ranges_from_the_fermi_level": {"−1.5 to 0 eV": 0.62, "−0.3 to 0 eV": 0.51, "0 to 0.3 eV": 0.65, "0 to 1.5 eV": 0.94}, "shares_at_the_fermi_level_percent": {"Sc 3d": 73, "Au 5d": 2, "Zn 3d": 1, "the rest": 24}, "states_at_the_fermi_level_per_eV_per_atom_of_its_element": {"Sc 3d": 0.8, "Au 5d": 0.084, "Zn 3d": 0.012}}, "ground_state": {"method": "r²SCAN", "program": "our DFT code", "energy_above_hull_meV_per_atom": 0, "magnetic_order": "none"}, "notes_on_the_results": {"notes": ["Within 1.5 eV of the Fermi level the density of states, per eV and atom and averaged over about 0.1 eV, is highest (1.40) at +1.15 eV. Within 1.5 eV of the Fermi level it is lowest (0.29) at +0.75 eV."]}, "run_times": {"this_property": ["Our DFT code, r²SCAN single point with density of states (8 atoms, 384 k-points, 1,960-point k-mesh for the density of states): 15 s on 16 vCPUs (AMD EPYC)."]}}